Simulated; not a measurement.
{"formula": "TiAs2O7", "space_group": "P2_1/c", "property": "elastic stiffness", "method": {"name": "r²SCAN, from the stresses under strains of about 1% with the atoms relaxed, at 0 K", "program": "dft", "known_error": "In our tests of r²SCAN on semiconductors and insulators without moments, the bulk modulus was typically 6% from the measured one (167 crystals), and the shear modulus 4%, mostly too high (57)."}, "notes": ["The constants are the independent ones, in Voigt's notation, with x along a and y in the plane of a and b.", "The first three moduli are a polycrystal's, as Hill's means of Reuss's and Voigt's bounds, and they give the sound speeds and the Debye temperature. The hydrostatic bulk modulus is a single crystal's, in the limit of zero pressure. The minimum conductivity is Cahill's estimate of what vibrations alone would carry in the same solid fully disordered, at high temperature, and isn't the crystal's.", "An elastically stable crystal can still have unstable vibrations.", "The remaining notes are on the crystal's structure and ground state.", "In a wide-gap oxide of Ti, V, Nb, Ta, Mo or W, the gap in r²SCAN is typically 0 to 15% below the measured edge of absorption, by our tests."], "structure": {"cell": {"a": 5.129, "b": 12.952, "c": 9.63, "beta": 120.93}, "sites": [["Ti", "4e", 0.1394, 0.1535, 0.3454], ["As", "4e", 0.2678, 0.6893, 0.5608], ["As", "4e", 0.3779, 0.0157, 0.6901], ["O", "4e", 0.031, 0.1802, 0.1261], ["O", "4e", 0.1399, 0.5344, 0.2414], ["O", "4e", 0.1832, 0.7417, 0.1787], ["O", "4e", 0.2232, 0.1151, 0.5627], ["O", "4e", 0.3153, 0.5622, 0.6305], ["O", "4e", 0.4087, 0.2252, 0.9265], ["O", "4e", 0.4819, 0.0727, 0.3796]], "relaxed_in": "r²SCAN", "starting_structure": "a measured one from the Crystallography Open Database"}, "values": {"bulk_modulus_GPa": 31.4, "shear_modulus_GPa": 37.2, "young_modulus_GPa": 80.0, "poisson_ratio": 0.08, "elastically_stable": true, "elastic_constants_GPa": {"C11": 92.5, "C12": 25.1, "C13": -17.1, "C22": 65.5, "C23": 10.7, "C33": 88.8, "C44": 43.8, "C55": 33.0, "C66": 48.2, "C15": -0.3, "C25": -8.0, "C35": 8.3, "C46": 9.6}, "density_g_per_cm3": 3.75, "hydrostatic_bulk_modulus_GPa": 31.3, "bulk_modulus_bounds_GPa": [31.3, 31.6], "shear_modulus_bounds_GPa": [34.2, 40.2], "universal_anisotropy_index": 0.89, "bulk_over_shear_modulus": 0.84, "young_moduli_along_x_y_z_GPa": [76.9, 53.2, 78.3], "linear_compressibilities_along_x_y_z_per_TPa": [10.6, 9.1, 12.3], "longitudinal_sound_speed_km_per_s": 4.65, "transverse_sound_speed_km_per_s": 3.15, "mean_sound_speed_km_per_s": 3.44, "debye_temperature_K": 427, "minimum_lattice_thermal_conductivity_W_per_m_K": 1.1}, "ground_state": {"method": "r²SCAN", "program": "dft", "energy_above_hull_meV_per_atom": 0, "magnetic_order": "none"}, "run_times": {"this_property": ["r²SCAN relaxation in a fixed cell for the elastic constants, 9 runs (40 atoms, 36 k-points): from 25 s (4 steps) to 68 s (7 steps) on 16 vCPUs (AMD EPYC), summing to 7.1 min."]}}